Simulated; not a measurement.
{"formula": "CdZnO2", "space_group": "I-42d", "property": "relaxed structure and formation energy", "method": {"name": "r²SCAN", "program": "dft", "known_error": "On oxides and halides in our tests, it missed measured formation enthalpies by 0.07 eV per atom and volumes by 1% on average. Its competing phases and elements may have used any of our builds. Put on one zero, their energies agreed within 0.13 meV per atom in nine of ten, but about one magnetic run in fifty ended in another state."}, "notes": ["A learned potential took the relaxation's first steps, and DFT finished it. No distortion of lower symmetry was looked for, except any that an order of spins or orbitals brings, so the crystal may be unstable against one.", "The hull is built from a list of measured and predicted phases of these elements, in the same method. Most of those were relaxed by a learned potential and then loosely by DFT, which in a few left the potential's cell as it was.", "The formation energy is relative to hcp Cd, hcp Zn and O₂ molecules.", "The gap of an oxide of Zn, Cd, In or tetravalent Sn in r²SCAN is often half the real one."], "caution": "Some of these results are doubtful; see the notes after them.", "values": {"formation_energy_eV_per_atom": -1.39, "energy_above_hull_meV_per_atom": 56, "cohesive_energy_eV_per_atom": 3.45, "band_gap_eV": 0.35, "gap_is_direct": true, "least_direct_gap_eV": 0.35, "density_g_per_cm3": 6.3, "volume_Å3_per_atom": 13.83, "magnetic_order": "none", "dimensions_of_bonding": 3, "is_polar": false, "nearest_neighbours_Å": {"Zn–O": 1.97, "Cd–O": 2.2}, "neighbours": {"Cd": "4 O at 2.20 Å [CdO₄ tetrahedron, angles 106 to 116°]", "Zn": "4 O at 1.97 Å [ZnO₄ tetrahedron]", "O": "2 Zn at 1.97 Å (117° apart) and 2 Cd at 2.20 Å"}, "shortest_distances_of_other_pairs_Å": {"Cd–Cd": 3.37, "Cd–Zn": 3.37, "Zn–Zn": 3.37}, "lowest_mixture_of_other_formulas": [{"formula": "CdO", "space_group": "Fm-3m", "share_of_atoms": 0.5, "formation_energy_eV_per_atom": -1.257, "structure_is_from": "the Materials Project"}, {"formula": "ZnO", "space_group": "P6_3mc", "share_of_atoms": 0.5, "formation_energy_eV_per_atom": -1.636, "structure_is_from": "the Materials Project"}], "energy_above_that_mixture_meV_per_atom": 56}, "structure": {"cell": {"a": 4.87, "c": 9.325}, "sites": [["Cd", "4a", 0, 0, 0], ["Zn", "4b", 0, 0, 0.5], ["O", "8d", 0.2898, 0.25, 0.125]], "relaxed_in": "r²SCAN", "before_relaxation": {"source": "a calculated one from the Alexandria database", "space_group": "I-42d", "cell": {"a": 4.938, "c": 9.541}, "sites": [["Cd", "4a", 0, 0, 0], ["Zn", "4b", 0, 0, 0.5], ["O", "8d", 0.2893, 0.25, 0.125]]}}, "notes_on_the_results": {"notes": ["With a gap as narrow as this crystal's, r²SCAN can put the wrong valley lowest, as it does in Ge.", "Through its 4 O, Cd shares corners with 4 Cd (Cd–O–Cd 100°) and 8 Zn. Through its 4 O, Zn shares corners with 8 Cd and 4 Zn (Zn–O–Zn 117°).", "Another structure of this formula, one from Alexandria in space group Pna2_1, lies 15 meV per atom below the crystal. That structure has a formation energy of −1.405 eV per atom and 13.8 Å³ per atom, and is listed with 16 atoms in its primitive cell. On its own mesh of k-points, that structure's gap is 0.5 eV in r²SCAN (a full calculation, which looks between those k-points, may find it up to 1 eV narrower, or closed).", "No moments survive from a start with parallel spins.", "The band gap is direct, at Γ."]}, "run_times": {"relaxation_and_ground_state": ["The learned potential PET-MAD, first guess at the structure, which DFT may not use (8 atoms): 14 s on 4 vCPUs (AMD EPYC).", "r²SCAN single point, 5 runs (8 atoms): from 5 s (5×5×5 k-mesh, light settings) to 14 s (8×8×8 k-mesh) on 4 vCPUs, summing to 46 s.", "r²SCAN relaxation (8 atoms, 200 k-points, 5 steps): 17 s on 4 vCPUs (Intel Xeon).", "r²SCAN single point with band energies, 2 runs (8 atoms, 200 k-points): 7 s (bands at 3 k-points) and 16 s (bands at 112 k-points) on 4 vCPUs (AMD EPYC).", "Together these used 6.7 vCPU-minutes."]}}